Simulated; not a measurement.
{"formula": "TiTe2", "space_group": "P-3m1", "property": "relaxed structure and ground state", "method": {"name": "SCAN", "program": "VASP 6.6.1", "in_general": "The crystal is relaxed with density functional theory in VASP, a plane-wave PAW code, using SCAN, a meta-GGA functional, with spin. DFT starts from a learned potential's guess (PET-MAD or PET-OMat) where that lies near the starting structure, and from the starting structure too where the guess goes far. A few collinear magnetic orders are tried wherever a moment survives, and the relaxation keeps the starting symmetry unless such an order lowers it. All this is at 0 K, for perfectly ordered crystals, without zero-point energy, spin–orbit coupling, a Hubbard U or long-range dispersion forces. VASP gives the energies, forces and stresses, and our own optimiser moves the atoms and the cell, with the stress corrected for the finite cutoff."}, "values": {"volume_Å3_per_atom": 28.14, "density_g_per_cm3": 5.96, "formation_energy_eV_per_atom": -0.751, "band_gap_eV": 0.0, "magnetic_order": "none"}, "structure": {"cell": {"a": 3.768, "c": 6.867}, "sites": [["Ti", "1a", 0, 0, 0], ["Te", "2d", "1/3", "2/3", 0.2489]], "relaxed_in": "SCAN", "starting_structure": "a measured one from the Crystallography Open Database", "before_relaxation": {"space_group": "P-3m1", "cell": {"a": 3.777, "c": 6.498}, "sites": [["Ti", "1a", 0, 0, 0], ["Te", "2d", "1/3", "2/3", 0.2628]]}}, "measured": ["Measured at an unlisted temperature: a = 3.777 Å and c = 6.498 Å (Arnaud and Chevreton, Journal of Solid State Chemistry, 1981; COD 1008063). The relaxed volume is 5.2% larger. In the measured cell, the relaxed fractional coordinates put every atom within 0.09 Å of its measured place."], "notes_on_the_results": {"notes": ["Relaxed TiTe₂: space group P-3m1, 3 atoms in the primitive cell, 28.14 Å³ per atom, 5.96 g/cm³", "Neighbours: Ti has 6 Te at 2.77 Å [TiTe₆ octahedron, angles 86 to 94°]. Te has 3 Ti at 2.77 Å. The shortest Ti–Ti distance is 3.77 Å.", "The strongest bonds, judged by their lengths, form layers, and the shortest contact between those is Te–Te at 4.08 Å.", "Formation energy: −0.751 eV per atom, from ω-Ti (space group P6/mmm, ferrimagnetic in SCAN, unlike the real metal; SCAN puts this form 27 meV per atom lower than hcp Ti) and trigonal Te (space group P3_121).", "Magnetism: no moments. Weak ones appear on a coarse mesh of k-points, but not on the finest.", "Band gap (SCAN): none, so it is a metal. The density of states at the Fermi level, averaged over about 0.1 eV, is 0.43 per eV per atom."]}, "run_times": {"this_calculation": ["VASP, SCAN single point, 4 runs (3 atoms, light settings): from 43 s (75 k-points, spin-polarised) to 1.8 min (375 k-points, spin-polarised) on 4 vCPUs (AMD EPYC), summing to 4.8 min.", "The learned potential PET-OMat, finite-difference Hessian to precondition DFT's relaxation, 4 runs (3 atoms): 9 to 13 s each on 4 vCPUs (AMD EPYC), summing to 43 s.", "VASP, SCAN relaxation, 2 runs (3 atoms, 288 k-points, spin-polarised, 6 steps): 8.4 to 9.4 min each on 4 vCPUs (AMD EPYC).", "VASP, SCAN relaxation, 2 runs (3 atoms, 1,536 k-points, spin-polarised): 7.9 min (3 steps) and 21 min (9 steps) on 16 vCPUs (AMD EPYC).", "VASP, SCAN single point with band energies (3 atoms, 648 k-points, bands at 161 k-points): 3.1 min on 4 vCPUs (AMD EPYC).", "Together these used 9.3 vCPU-hours."]}}